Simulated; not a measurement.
{"material": "amorphous As₁₉Ge₉Te₅₄Se₁₈", "family": "selector and phase-change alloys", "design": {"base": "Te", "second": "As", "second_percent": 19, "third": "Ge", "third_percent": 9, "fourth": "Se", "fourth_percent": 18}, "nominal_atomic_percent": {"As": 19.0, "Ge": 9.0, "Se": 18.0, "Te": 54.0}, "method": "One cell of this glass, which learned potentials quenched from the melt and DFT then relaxed. One cell's values scatter about the glass's. The melts were cooled under a load, which was chosen to bring six trial glasses near their measured densities. So fast a quench leaves more disorder than a real glass has, and the composition may really crystallise or unmix. The cells were relaxed in r²SCAN+rVV10 at one k-point, without spin, first by VASP and then more tightly by our DFT code, which moved this cell's atoms by up to 0.07 Å. The density, the neighbours, the spectrum and HSE06's levels are our DFT code's, of the cells as it left them. The moduli, the formation energy and any dielectric constant are VASP's, of the cells as VASP had left them. A cell counts as relaxed if no force is over 0.15 eV/Å. A learned potential proposes how the ions follow a strain or a field, and directions in which it slides are pinned. That can leave one cell's modulus a fifth too high. The moduli are Voigt's averages, an upper bound. Neighbours are counted within 0.4 Å of the sum of their covalent radii but not across four-membered rings, and their means are over the atoms. The mean bond length averages each kind of bond's median. The formation energy is from the elements' crystals and molecules, whose runs had their own cutoff and k-meshes, with no correction. The electrons' responses are plain r²SCAN's. The spectrum is our DFT code's, of independent electrons on a 2×2×2 mesh, with the empty bands raised by HSE06's shift. Tauc's line is fitted where α is 100,000 to 400,000 per cm. The index is at 1550 nm, from that spectrum alone. The index leaves out the defects' absorption, below the Tauc gap or under 0.25 eV in r²SCAN. From that cut up to the foot of the range of Tauc's fit, or to 0.2 eV above the cut if that is higher, ε₂ is capped by a curve of Tauc's form, (1 − cut/E)², which is scaled to meet the spectrum there, so that ε₂ falls to zero with no step. That shape is a choice. The cut, and the share of ε₂ that the cap keeps, are the whole glass's. A nearly gapless cell's index can be a fifth from the others'. In plain r²SCAN this cell's gap is 0.46 eV at Γ, but 0.38 eV on the spectrum's mesh, so a gap at Γ overstates its band gap.", "check_against_measurements": {"summary": "Against measurements on chalcogenide films and glasses, this method's mean error, and its root-mean-square error in a change, were: density 3% low and 4% (32 cases, and 1 with no value); Young's modulus 14% low and 20% (32 cases); index 7% high and 11% (18 cases); dielectric constant κ 4% high and 24% (8 cases, and 2 with no value); Tauc gap 22% low and 29% (27 cases). Over amorphous materials of all sorts, they were 1% high and 2% for 50 bond lengths, and 1% high and 13% for 53 coordination numbers. Between like materials the Tauc gap did no better than predicting no change. There were too few cases to judge dielectric constant κ. No formation energy or thermal conductivity was compared. The check didn't have the cap on the spectrum, or our DFT code's relaxation, spectra and levels, so the errors with those are untested.", "properties": {"density": {"bar": "met", "least_change_taken_as_resolved": "10%"}, "Young's modulus": {"bar": "missed, with an error in a change of 20%, against a bar of 13% and 44% for predicting no change", "least_change_taken_as_resolved": "22%"}, "refractive index": {"bar": "missed, with an error in a change of 11%, against a bar of 3.5% and 22% for predicting no change", "least_change_taken_as_resolved": "13%"}, "mean bond length": {"bar": "missed, with an error in a change of 2.7% among films, against a bar of 2% and 22% for predicting no change", "least_change_taken_as_resolved": "4%"}, "mean coordination number": {"bar": "missed, with an error in a change of 13% (15% among films), against a bar of 10% and 69% for predicting no change", "least_change_taken_as_resolved": "17%"}}, "failed": {"Tauc gap, between like materials": "an error in a change of 29%, against a bar of 9% and 24% for predicting no change"}}, "atoms_in_the_cell": {"As": 18, "Ge": 9, "Se": 18, "Te": 53}, "density_g_per_cm3": 5.269, "youngs_modulus_gpa": null, "mean_coordination": 2.551, "mean_bond_length_angstrom": 2.655, "formation_energy_ev_per_atom": 0.043, "refractive_index": 4.057, "tauc_gap_ev": 0.707, "bulk_modulus_gpa": null, "shear_modulus_gpa": null, "hse06_gap_between_levels_at_gamma_ev": 0.693, "failures": ["It gave no response to a field. As VASP had left it, its ε∞ was very uneven or far too large, as a level in the gap can make it, and is left out."], "structure_from_the_learned_potential": {"cubic_cell_side_angstrom": 14.706, "positions_angstrom": {"As": [[7.698, 7.964, 3.874], [8.236, 6.379, 7.438], [11.769, 7.69, 8.165], [5.723, 5.0, 10.258], [3.643, 1.551, 4.029], [1.319, 10.981, 12.152], [9.21, 13.248, 7.859], [3.208, 12.615, 12.02], [14.027, 13.68, 10.878], [0.717, 13.279, 3.537], [14.034, 1.396, 13.17], [14.104, 3.612, 14.291], [11.734, 13.169, 10.156], [8.154, 1.071, 10.541], [2.792, 10.466, 5.401], [11.836, 7.249, 10.62], [8.828, 4.232, 8.46], [9.245, 11.659, 5.908]], "Ge": [[13.984, 6.986, 3.47], [6.442, 12.587, 9.759], [6.037, 11.099, 4.661], [11.21, 7.764, 1.47], [2.917, 3.708, 13.626], [9.855, 10.06, 10.357], [7.859, 5.76, 5.045], [0.225, 6.207, 7.265], [2.269, 3.691, 9.15]], "Se": [[2.261, 2.508, 0.82], [0.055, 4.508, 8.952], [9.538, 7.813, 11.067], [11.22, 10.055, 8.386], [6.956, 13.982, 11.624], [10.822, 8.786, 3.606], [7.751, 12.713, 4.331], [14.131, 8.238, 8.192], [4.384, 12.141, 6.033], [10.899, 4.325, 7.351], [9.054, 7.191, 0.746], [4.107, 5.524, 14.576], [12.505, 5.856, 1.931], [12.411, 9.262, 0.007], [0.886, 4.564, 12.643], [7.564, 10.449, 9.69], [6.882, 13.741, 7.746], [3.355, 5.391, 10.449]], "Te": [[8.432, 9.629, 14.555], [4.977, 10.276, 2.454], [5.21, 7.468, 3.119], [5.042, 11.227, 13.224], [8.105, 1.24, 2.66], [1.752, 8.059, 0.159], [6.121, 13.141, 0.907], [2.123, 1.399, 10.422], [5.743, 6.536, 8.143], [14.079, 12.369, 0.015], [8.712, 2.09, 12.91], [14.052, 7.64, 13.603], [3.338, 0.866, 6.564], [2.216, 8.589, 11.521], [14.501, 1.323, 5.304], [4.38, 2.005, 12.266], [2.562, 6.762, 6.307], [3.535, 3.628, 6.887], [1.455, 3.015, 3.797], [10.048, 11.374, 1.513], [11.585, 4.62, 10.693], [3.156, 13.964, 2.88], [11.765, 4.6, 13.456], [1.106, 0.225, 0.016], [6.964, 9.15, 6.109], [13.519, 5.256, 5.342], [5.735, 4.577, 4.142], [4.978, 9.141, 11.19], [12.472, 14.139, 2.0], [7.412, 2.518, 7.03], [6.293, 7.752, 13.15], [10.974, 0.801, 11.097], [12.577, 13.922, 6.88], [8.62, 12.791, 14.309], [3.859, 12.203, 9.478], [10.155, 0.836, 7.032], [5.78, 2.383, 9.452], [1.666, 6.584, 2.52], [11.048, 11.552, 12.125], [0.718, 11.984, 5.864], [6.411, 4.565, 0.759], [2.857, 9.131, 7.694], [12.423, 1.847, 3.524], [11.773, 0.375, 14.105], [11.472, 12.391, 4.771], [1.208, 11.292, 1.772], [9.314, 3.567, 1.824], [13.245, 9.418, 4.132], [7.715, 4.664, 12.931], [9.957, 4.261, 4.598], [5.993, 1.286, 0.859], [14.183, 0.887, 9.107], [0.36, 11.53, 9.77]]}}, "structure_relaxed_by_dft": {"cubic_cell_side_angstrom": 14.752, "positions_angstrom": {"As": [[7.649, 7.911, 3.754], [8.381, 6.381, 7.368], [11.809, 7.744, 8.084], [5.931, 4.774, 10.057], [3.889, 1.277, 4.224], [1.443, 11.168, 12.317], [9.344, 13.215, 7.795], [3.295, 12.811, 12.046], [14.018, 13.821, 10.953], [0.631, 13.238, 3.493], [13.915, 1.479, 13.206], [14.051, 3.675, 14.392], [11.742, 13.307, 10.126], [8.281, 1.166, 10.656], [2.944, 10.397, 5.421], [11.831, 7.409, 10.573], [8.918, 4.199, 8.399], [9.386, 11.696, 5.736]], "Ge": [[13.856, 6.96, 3.615], [6.522, 12.694, 9.73], [6.159, 11.138, 4.607], [11.157, 7.839, 1.535], [2.848, 3.674, 14.015], [9.797, 10.136, 10.198], [7.946, 5.741, 4.997], [0.281, 6.238, 7.34], [2.317, 3.679, 9.323]], "Se": [[1.915, 2.502, 1.087], [0.152, 4.592, 9.103], [9.49, 7.908, 10.931], [11.202, 10.096, 8.234], [7.059, 14.059, 11.621], [10.641, 8.843, 3.657], [7.821, 12.808, 4.26], [14.18, 8.271, 8.203], [4.508, 12.11, 6.063], [11.008, 4.248, 7.315], [9.158, 7.163, 0.488], [4.008, 5.438, 0.338], [12.33, 5.877, 2.083], [12.428, 9.242, 0.051], [0.934, 4.582, 12.847], [7.492, 10.492, 9.618], [7.039, 13.838, 7.714], [3.592, 5.385, 10.399]], "Te": [[8.447, 9.6, 14.452], [5.138, 10.231, 2.42], [5.092, 7.488, 3.264], [5.101, 11.455, 13.357], [8.007, 1.236, 2.6], [1.727, 8.137, 0.376], [6.08, 13.316, 0.79], [2.291, 1.442, 10.7], [5.91, 6.542, 8.12], [14.066, 12.356, 14.553], [8.698, 2.445, 12.898], [14.116, 7.576, 13.833], [3.35, 0.53, 6.708], [2.294, 8.732, 11.743], [14.48, 1.267, 5.232], [4.357, 2.149, 12.499], [2.573, 6.799, 6.336], [3.591, 3.332, 6.945], [1.938, 3.154, 4.334], [10.034, 11.575, 1.438], [11.618, 4.79, 10.668], [3.046, 13.973, 2.854], [11.859, 4.833, 13.421], [0.921, 0.288, 0.053], [7.166, 9.192, 6.009], [13.745, 5.07, 5.444], [5.779, 4.525, 4.199], [5.045, 9.078, 11.442], [12.35, 13.748, 1.728], [7.626, 2.548, 6.774], [6.021, 7.943, 13.809], [10.96, 0.971, 10.94], [12.811, 14.025, 6.914], [8.574, 12.909, 14.272], [3.941, 12.243, 9.537], [10.36, 0.753, 7.021], [5.7, 2.297, 8.898], [1.439, 6.469, 2.558], [10.945, 11.657, 12.0], [0.754, 11.811, 5.742], [6.45, 4.569, 1.072], [2.958, 9.137, 7.74], [12.729, 1.727, 3.2], [11.606, 0.371, 14.001], [11.608, 12.573, 4.681], [1.053, 11.284, 1.707], [9.34, 3.51, 1.788], [13.065, 9.404, 4.279], [7.314, 4.865, 13.026], [9.986, 4.091, 4.62], [5.887, 1.516, 0.816], [14.282, 0.879, 9.116], [0.296, 11.601, 9.991]]}}, "structure_as_vasp_had_left_it": {"cubic_cell_side_angstrom": 14.762, "positions_angstrom": {"As": [[7.661, 7.917, 3.751], [8.388, 6.387, 7.374], [11.814, 7.746, 8.087], [5.927, 4.787, 10.073], [3.897, 1.288, 4.221], [1.425, 11.182, 12.312], [9.347, 13.233, 7.822], [3.293, 12.816, 12.058], [14.028, 13.831, 10.961], [0.644, 13.238, 3.488], [13.927, 1.472, 13.223], [14.065, 3.674, 14.409], [11.751, 13.31, 10.133], [8.284, 1.163, 10.674], [2.954, 10.39, 5.42], [11.835, 7.409, 10.579], [8.925, 4.204, 8.408], [9.385, 11.704, 5.766]], "Ge": [[13.871, 6.986, 3.614], [6.52, 12.704, 9.747], [6.168, 11.147, 4.608], [11.167, 7.849, 1.535], [2.85, 3.683, 14.022], [9.801, 10.139, 10.209], [7.949, 5.745, 4.998], [0.278, 6.244, 7.347], [2.314, 3.683, 9.329]], "Se": [[1.917, 2.512, 1.087], [0.143, 4.591, 9.105], [9.49, 7.905, 10.934], [11.205, 10.1, 8.241], [7.06, 14.065, 11.643], [10.649, 8.856, 3.659], [7.829, 12.826, 4.282], [14.187, 8.278, 8.213], [4.51, 12.113, 6.066], [11.015, 4.254, 7.318], [9.165, 7.173, 0.486], [4.014, 5.453, 0.328], [12.34, 5.886, 2.092], [12.447, 9.247, 0.049], [0.929, 4.584, 12.853], [7.494, 10.499, 9.628], [7.039, 13.854, 7.731], [3.581, 5.399, 10.404]], "Te": [[8.463, 9.617, 14.454], [5.153, 10.24, 2.413], [5.1, 7.493, 3.261], [5.103, 11.44, 13.353], [7.998, 1.236, 2.606], [1.75, 8.142, 0.351], [6.078, 13.315, 0.792], [2.287, 1.443, 10.709], [5.916, 6.557, 8.131], [14.078, 12.368, 14.57], [8.711, 2.436, 12.92], [14.127, 7.565, 13.848], [3.367, 0.528, 6.708], [2.273, 8.736, 11.771], [14.486, 1.263, 5.226], [4.361, 2.154, 12.506], [2.576, 6.796, 6.345], [3.592, 3.336, 6.95], [1.937, 3.162, 4.34], [10.007, 11.55, 1.465], [11.619, 4.786, 10.674], [3.062, 13.986, 2.852], [11.871, 4.84, 13.433], [0.93, 0.285, 0.058], [7.174, 9.197, 6.013], [13.748, 5.089, 5.442], [5.783, 4.528, 4.193], [5.03, 9.103, 11.413], [12.356, 13.74, 1.748], [7.633, 2.551, 6.777], [6.042, 7.932, 13.75], [10.963, 0.963, 10.963], [12.821, 14.043, 6.927], [8.581, 12.906, 14.29], [3.934, 12.254, 9.542], [10.36, 0.764, 7.036], [5.703, 2.306, 8.908], [1.45, 6.502, 2.568], [10.957, 11.657, 12.013], [0.757, 11.802, 5.735], [6.449, 4.576, 1.058], [2.961, 9.14, 7.749], [12.737, 1.705, 3.181], [11.617, 0.359, 14.03], [11.608, 12.581, 4.7], [1.081, 11.285, 1.695], [9.346, 3.504, 1.787], [13.075, 9.433, 4.283], [7.338, 4.877, 13.027], [9.989, 4.085, 4.623], [5.89, 1.506, 0.799], [14.285, 0.893, 9.13], [0.305, 11.624, 9.97]]}}, "notes_on_the_results": {"why_null": "Values of youngs_modulus_gpa, bulk_modulus_gpa and shear_modulus_gpa that aren't known to be sound are left out."}, "run_times": ["melt and quench on a learned NEP in LAMMPS, and an anneal on PET-MAD-S 1.6, 6 runs (98 to 102 atoms): 616 to 684 s each on 4 vCPUs (Intel Xeon).", "r²SCAN+rVV10 relaxation in our DFT code, 6 runs (98 to 102 atoms): 90 to 318 s each on 8 vCPUs (AMD EPYC, Intel Xeon).", "r²SCAN optical spectrum and HSE06 levels in our DFT code, 6 runs (98 to 102 atoms): 140 to 375 s each on 16 vCPUs (AMD EPYC, Intel Xeon)."]}